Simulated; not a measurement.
{"series": "The resistance of the (321) twin boundary in C11b conductors", "what_changes": "the conductor, and with it any crystal structure and the boundary's lowest form, such as which element lies on its plane", "about": "These values are gathered from the members' own records, and the series may have further members that aren't given here. A pair of members is compared in the methods that have both. The methods disagree on it if two put it in opposite orders, each by more than any stated margin, and it's otherwise too close to tell if one is within that margin. Signs are counted likewise. A percentage is null where the mean size is within the margin. Agreement between methods doesn't show that they're right.", "quantities": [{"quantity": "the specific resistance at 300 K, in fΩ m²", "methods_and_checks": [{"for": ["MoSi2 (C11b)"], "about": "Landauer transmission from plane-wave DFT, in r²SCAN, PBEsol and LAK (the meta-GGA of Lebeda, Aschebrock and Kümmel), across one flat, ordered boundary that r²SCAN relaxed from potentials' proposals. The resistance leaves out the perfect crystals' ballistic one. We found no usable measurement of the resistance of a boundary or fault in such a compound. On elemental metals' clean boundaries this method missed its lab check, as in earlier studies, since real polycrystals resisted up to several times as much."}, {"for": ["WSi2 (C11b)"], "about": "Landauer transmission from plane-wave DFT, in r²SCAN, PBEsol, LAK (the meta-GGA of Lebeda, Aschebrock and Kümmel) and PBEsol+SOC (with spin–orbit coupling), across one flat, ordered boundary that r²SCAN relaxed from potentials' proposals. The resistance leaves out the perfect crystals' ballistic one. We found no usable measurement of the resistance of a boundary or fault in such a compound. On elemental metals' clean boundaries this method missed its lab check, as in earlier studies, since real polycrystals resisted up to several times as much."}], "members": [{"member": "MoSi2 (C11b)", "note": "In r²SCAN, PBEsol and LAK: a crystal has few channels. In LAK: the program didn't reach its target for the k-points.", "r²SCAN": 35.5, "PBEsol": 29.8, "LAK": 42.1}, {"member": "WSi2 (C11b)", "note": "In r²SCAN, PBEsol, LAK and PBEsol+SOC: a crystal has few channels. ", "r²SCAN": 27.6, "PBEsol": 24.0, "LAK": 29.5, "PBEsol+SOC": 23.3}], "agreement": {"margin": 0.02, "all methods": {"on_each_member's_sign": {"agree": 2, "disagree": 0}, "on_each_pair's_order": {"agree": 1, "disagree": 0}}, "PBEsol against r²SCAN": {"on_each_member's_sign": {"agree": 2, "disagree": 0}, "on_each_pair's_order": {"agree": 1, "disagree": 0}, "mean_difference": -4.65, "mean_absolute_difference_as_percent_of_the_mean_size": 14.7, "mean_absolute_difference_in_changes_between_members_as_percent_of_their_mean_size": 26.6}, "LAK against r²SCAN": {"on_each_member's_sign": {"agree": 2, "disagree": 0}, "on_each_pair's_order": {"agree": 1, "disagree": 0}, "mean_difference": 4.25, "mean_absolute_difference_as_percent_of_the_mean_size": 13.5, "mean_absolute_difference_in_changes_between_members_as_percent_of_their_mean_size": 59.5}}}]}